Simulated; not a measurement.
{"formula": "Cs3Sb2Br9", "space_group": "P-3m1", "property": "the band gap in the modified Becke–Johnson potential, a semilocal stand-in for a hybrid", "method": {"name": "the mBJ potential, starting from the crystal as relaxed in r²SCAN+rVV10", "program": "VASP 6.6.1", "run_in": "mBJ", "in_general": "Tran and Blaha's potential (2009) is made for gaps. It is self-consistent on the ground state's structure and magnetic order, without spin–orbit coupling. In our tests against measured gaps, it erred by 0.2 eV without bias for 29 common s–p semiconductors, where r²SCAN was 0.55 too low. mBJ averaged 0.7 too low for wide-gap insulators, 0.4 for empty d shells and 1.3 for copper(I). Open d shells can be far off. VASP gives the potential and its levels, and our own scripts find the band edges.", "caveats": ["The authors of mBJ fitted its two parameters to the measured band gaps of 23 solids, and this crystal may have been among them."]}, "values": {"band_gap_in_mBJ_in_eV": 2.33, "excess_of_the_least_direct_gap_over_the_band_gap_in_mBJ_in_eV": 0}, "structure": {"cell": {"a": 7.829, "c": 9.668}, "sites": [["Cs", "1a", 0, 0, 0], ["Cs", "2d", "1/3", "2/3", 0.3305], ["Sb", "2d", "1/3", "2/3", 0.8087], ["Br", "3e", 0.5, 0, 0], ["Br", "6i", 0.1676, 0.8324, 0.6602]], "relaxed_in": "r²SCAN+rVV10", "starting_structure": "a measured one from the Crystallography Open Database"}, "notes_on_the_results": {"notes": ["Band gap in mBJ, by VASP, on the structure that r²SCAN+rVV10 gave: 2.33 eV, direct, at Γ.", "The potential's strength c, which follows from the cell's mean of |∇ρ|/ρ, is 1.32. Becke and Johnson's own potential has c = 1.", "Band gap in r²SCAN+rVV10 itself, by our DFT code in the ground state: 2.01 eV, direct, at Γ."]}, "run_times": {"this_calculation": ["VASP, mBJ ground state and band-edge search (14 atoms, 18 k-points): 41 min on 16 vCPUs (AMD EPYC)."]}}